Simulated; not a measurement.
{"formula": "RaS", "space_group": "Fm-3m", "property": "refractive index and optical absorption", "method": {"name": "r²SCAN+rVV10 by independent particles, moved to HSE06's gap, without excitons, local fields, phonons or spin–orbit coupling", "program": "dft", "known_error": "In our tests on 54 crystals with direct gaps over 1.2 eV, it missed the refractive index measured below the gap by 3% on average, while Abbe numbers were about a quarter too high, and absorption near the edge was often only half the measured."}, "notes": ["The onsets share the error of HSE06's gap. In our tests on 150 semiconductors to which it gave 1 to 4 eV, HSE06 missed the measured gap by 0.3 eV on average, and was up to about 1 eV too narrow in ionic ones.", "The remaining notes are on the crystal's structure and ground state.", "Nearly all the compounds of Ra from which the hull is built are copies of like elements' compounds, so a missing competing phase is likelier than usual.", "The gap in r²SCAN+rVV10 is typically 20 to 30% too narrow, by our tests.", "With spin–orbit coupling a gap in r²SCAN+rVV10 is usually too narrow, so it needn't be nearer the real one than the gap without."], "caution": "Some of these results are doubtful; see the notes after them.", "structure": {"cell": {"a": 6.585}, "sites": [["Ra", "4a", 0, 0, 0], ["S", "4b", 0.5, 0.5, 0.5]], "relaxed_in": "r²SCAN+rVV10", "starting_structure": "a guess, made by putting other elements into another crystal's structure, with its cell estimated from like compounds, by learned potentials and a fit to DFT's volumes"}, "values": {"refractive_index_at_long_wavelengths": 2.08, "electronic_permittivity": 4.33, "refractive_index_at_589_nm": 2.17, "abbe_number": 16, "onset_of_direct_absorption_at_1_per_μm_eV": 3.31, "onset_above_band_gap_eV": 0.0, "onset_of_direct_absorption_at_10_per_μm_eV": 3.79, "direct_absorption_at_589_nm_per_μm": 0, "efficiency_of_an_ideal_solar_cell_0.5_μm_thick_by_direct_absorption_percent": 2.2}, "ground_state": {"method": "r²SCAN+rVV10", "program": "dft", "energy_above_hull_meV_per_atom": 0, "magnetic_order": "none"}, "notes_on_the_results": {"notes": ["Every transition is moved up by 0.63 eV, which makes the least direct gap 3.31 eV, as in HSE06. That is also its band gap.", "The transition across r²SCAN+rVV10's least direct gap, at X, is allowed: its Kane energy 2|p|²/m is 1.82 eV, as a mean over polarisations. That is summed over the 2 transitions within about 0.03 eV of the lowest.", "Up to 10 eV, the mean ε₂, smoothed by 0.1 eV, has peaks of 5.8 at 6.8 eV and 7.3 at 8.0 eV.", "Spin–orbit coupling, which is left out, narrows the least direct gap by 0.21 eV, and may move the onsets by as much."]}, "run_times": {"this_property": ["HSE06 single point with band energies (2 atoms, 5×5×5 k-mesh, bands at 2 k-points): 7 s on 16 vCPUs (AMD EPYC).", "r²SCAN+rVV10 single point with independent-particle optics, 2 runs (2 atoms, 6×6×6 k-mesh): 7 s (1 k-point for the optics, 11 empty bands) and 10 s (18 empty bands, k·p interpolation between the k-points) on 4 vCPUs (AMD EPYC).", "Together these used 3.0 vCPU-minutes."]}}